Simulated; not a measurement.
{"material": "amorphous SiO₂/largely crystalline HfO₂ with an oxide layer of 50% Dy and 50% Lu", "family": "dipole layers between amorphous silica and largely crystalline hafnia", "design": {"dopant": "Lu", "codopant": "Dy", "share": 50}, "added_cations_1e14_per_cm2": {"Dy": 3.63, "Lu": 3.63}, "method": "Learned potentials made this structure. NEP89 quenched the two films, and PET-MAD relaxed them, and then, with every mass set to 25 u, melted the middle of the stack at 5000 K, held it at 3200 K for 4.5 ps, cooled it to 1400 K in 9 ps and then to 100 K, and relaxed it. r²SCAN in our DFT code at 500 eV (PAW, Γ point, dipole correction) then relaxed it for up to 12 steps, towards 0.12 eV/Å. Atoms tagged 0 stayed where the potentials put them, and those tagged 2 moved as one body. The undoped stacks' and crystalline oxides' values were calculated beforehand in our DFT code, with the same PAW files. A threshold shift is the vacuum step of a blank, which is the same stack with a layer of HfO₂, less this stack's. The learned potential is poor for open 4f shells, so it melted Y in place of Dy, and only the DFT relaxation tells the two apart. There Dy is trivalent, with its 4f electrons held in the core, so their levels are left out of the gap.", "check_against_measurements": "This method missed its check: for six elements, differences between mean shifts were 0.32 V off, where 0.25 was allowed and predicting no change gives 0.44. That supports a large change's direction, and not its size. The other quantities are unchecked. Measured with Dy alone, in other stacks: about −0.25 V from a 1 nm cap, of which an unknown share reached the interface (Van Elshocht et al., Journal of Vacuum Science and Technology B 27, 209, 2009). No measured shift was compared for Lu.", "limits": "There is no silicon channel, gate metal or fixed charge, and the layer was put at the interface by hand. The potentials have no explicit long-range electrostatics. PET-MAD's energies favour large dipoles more than r²SCAN's do, so it probably exaggerates differences between layers. The slab's free faces can set its gap. The melt's height is fixed by an assumed volume for each oxide, which the added thickness mostly repeats.", "note": "This is one small glass. Its step scatters from glass to glass by 0.6 to 1.2 V, depending on the layer, so only the mean of many is a prediction. A state's shares are as our DFT code divides it among the atoms, and another division would give other shares.", "caution": "Some of these results are doubtful; see the notes after them.", "zero_of_the_shifts": "The blank only adds HfO₂ to HfO₂, which should shift nothing, yet its vacuum step lies 0.26 ± 0.05 V from that of the stack with no layer, for an unknown cause. So the zero of these shifts is unsure by about that much, and those from the blank were mostly more negative than the measured ones.", "threshold_shift_of_all_cells_V": {"mean": -0.386, "standard_error": 0.072, "cells": 128, "mean_from_the_stack_with_no_layer": -0.121}, "r2SCAN": {"vacuum_step_hafnia_less_silica_eV": -1.101, "slab_gap_eV": 4.009, "highest_filled_state_shares": {"O": 0.92, "Si": 0.01, "Hf": 0.01, "Lu": 0.06, "Dy": 0.01}, "lowest_empty_state_shares": {"O": 0.46, "Si": 0.0, "Hf": 0.53, "Lu": 0.01, "Dy": 0.0}, "threshold_shift_V": -0.574, "largest_force_left_eV_per_angstrom": 0.091, "dopants": {"Dy": {"effective_coordination_number": 5.4, "oxygen_bond_angstrom": 2.268, "share_of_its_oxygens_on_Si": 0.63, "share_of_its_oxygens_on_Hf": 0.32}, "Lu": {"effective_coordination_number": 5.65, "oxygen_bond_angstrom": 2.257, "share_of_its_oxygens_on_Si": 0.55, "share_of_its_oxygens_on_Hf": 0.4}}, "Si_O_Si_bridges": 38, "oxygens_on_one_Si": 20, "O_O_bonds": 0}, "structure_from_the_learned_potentials": {"cell_angstrom": [10.5, 10.5, 29.0], "elements": "O O O Si O O O Si Si Si O O O O Si O O O O O O O O O O Si Si O O O Si Si O Si O O Si O O O Si Si Si O Si O O Si O O O O O O O O Si O Si O O Si Si O Si O Si Si O Si O O O Hf O O Hf O O Hf O O O Hf O O Hf Hf Hf O O Hf Hf O O O Hf Hf O O O O O O O Hf O Hf Hf Hf O O O O O O O Hf O O Hf O O Hf O Hf O O O Hf Hf O Hf O O O O O O O O Hf Hf O Lu O Lu Dy O O Dy O Dy O O O Lu O Lu O O O O Dy", "tags": "10011101101011011000001010011010111000100000101001110010001011000011011122122111111212222111221121222212211112121222111122112111111121211222212111111111111111111111", "positions_angstrom": [[8.656, 10.088, 11.644], [8.244, 7.063, 5.005], [1.873, 1.411, 6.824], [3.479, 5.329, 10.921], [6.672, 8.109, 18.041], [2.555, 6.21, 9.937], [1.326, 9.439, 7.093], [6.784, 5.495, 10.928], [9.892, 2.751, 9.458], [7.905, 9.722, 8.3], [5.455, 5.265, 13.856], [9.821, 8.393, 6.283], [7.3, 6.546, 12.047], [2.46, 4.875, 18.593], [4.308, 3.884, 6.213], [0.917, 9.781, 11.559], [5.999, 2.906, 9.499], [9.495, 9.501, 8.63], [7.973, 9.884, 5.09], [5.726, 4.216, 5.49], [7.394, 2.097, 5.357], [3.8, 10.243, 7.318], [10.284, 0.574, 13.55], [7.485, 3.846, 7.406], [7.319, 5.663, 9.378], [7.238, 3.66, 5.794], [0.405, 1.994, 6.573], [8.492, 2.094, 10.037], [7.127, 3.971, 11.457], [1.698, 5.361, 7.56], [4.625, 7.525, 15.654], [2.68, 9.256, 7.941], [3.616, 3.817, 10.295], [2.48, 9.821, 11.085], [6.559, 1.228, 11.48], [7.784, 0.582, 7.419], [1.443, 4.853, 6.03], [3.001, 4.612, 5.519], [1.215, 2.951, 13.937], [8.394, 4.509, 5.015], [8.338, 4.94, 8.264], [3.43, 1.327, 7.214], [1.965, 6.646, 8.499], [0.536, 7.417, 8.556], [7.111, 10.15, 11.239], [4.382, 4.26, 7.817], [9.484, 4.31, 9.209], [0.031, 8.687, 7.686], [7.431, 8.528, 7.262], [2.463, 9.599, 9.491], [3.14, 0.772, 11.387], [6.068, 9.326, 12.16], [0.649, 3.451, 5.937], [0.347, 5.81, 5.226], [7.023, 9.778, 9.649], [4.195, 2.248, 6.126], [9.213, 5.822, 5.541], [9.158, 5.789, 7.168], [7.077, 2.551, 10.645], [9.852, 1.128, 5.693], [6.016, 7.797, 14.744], [10.041, 9.935, 12.472], [8.248, 0.815, 5.866], [3.086, 7.684, 7.88], [8.273, 8.459, 5.846], [10.147, 2.132, 7.969], [4.638, 3.903, 14.159], [4.508, 3.249, 9.064], [3.798, 1.894, 8.686], [10.186, 8.68, 16.262], [3.249, 8.618, 11.931], [5.084, 5.862, 10.969], [9.261, 1.021, 21.719], [5.338, 9.858, 22.42], [9.721, 4.355, 18.841], [4.064, 2.715, 23.618], [5.537, 6.178, 22.107], [2.708, 10.391, 13.941], [9.517, 7.964, 21.212], [1.461, 4.657, 14.835], [3.135, 1.222, 16.504], [0.268, 2.258, 20.028], [5.621, 0.429, 15.07], [2.957, 7.741, 23.364], [2.59, 8.993, 18.558], [1.169, 4.391, 21.925], [5.431, 2.645, 22.077], [7.891, 0.978, 23.256], [0.5, 6.387, 21.907], [5.838, 2.73, 19.985], [1.213, 6.76, 20.086], [9.785, 0.857, 18.896], [2.717, 4.394, 23.227], [3.518, 9.696, 23.812], [8.982, 3.89, 21.397], [7.278, 6.832, 21.05], [0.099, 2.589, 22.184], [2.672, 0.629, 18.34], [6.136, 8.127, 22.909], [6.986, 5.966, 23.605], [3.923, 4.298, 21.582], [6.451, 4.364, 21.7], [4.249, 2.715, 13.122], [8.851, 9.499, 23.218], [1.263, 8.336, 22.454], [7.774, 3.891, 19.75], [8.299, 10.073, 19.686], [7.817, 8.122, 19.604], [4.124, 4.213, 19.357], [8.112, 7.6, 22.779], [9.257, 7.116, 18.709], [9.26, 2.648, 23.737], [4.87, 6.245, 16.639], [1.586, 2.724, 23.79], [1.687, 6.15, 23.668], [1.241, 0.732, 22.249], [4.634, 0.615, 18.523], [9.39, 5.634, 17.308], [9.925, 9.609, 17.575], [4.969, 6.002, 19.759], [10.348, 9.828, 21.656], [3.991, 7.768, 21.706], [2.787, 2.43, 19.204], [6.458, 0.721, 19.459], [6.275, 0.035, 23.995], [5.141, 1.631, 16.587], [0.573, 9.989, 19.792], [6.822, 0.725, 17.412], [8.774, 8.341, 15.553], [6.232, 4.861, 16.396], [1.07, 3.471, 18.506], [0.877, 9.336, 15.435], [8.023, 4.292, 23.103], [0.362, 7.276, 16.895], [6.554, 0.917, 21.691], [5.834, 9.351, 20.272], [8.162, 2.081, 19.142], [6.785, 2.731, 23.586], [9.416, 6.024, 23.115], [3.941, 0.919, 21.742], [4.142, 6.006, 23.626], [0.783, 8.109, 18.814], [2.816, 1.114, 23.388], [0.488, 4.392, 16.594], [5.174, 7.3, 12.808], [10.036, 8.421, 13.078], [1.305, 0.963, 15.004], [4.626, 0.476, 13.097], [0.586, 2.616, 10.484], [2.778, 5.056, 12.32], [2.169, 2.727, 11.909], [3.51, 7.366, 14.489], [6.796, 9.352, 16.193], [3.374, 4.304, 15.114], [7.432, 4.992, 18.075], [0.722, 1.548, 17.554], [1.784, 8.389, 13.683], [4.567, 8.747, 16.691], [4.612, 7.993, 18.87], [5.743, 3.191, 15.248], [5.154, 3.575, 17.638], [0.424, 6.182, 14.122], [8.143, 5.486, 15.678], [8.816, 6.812, 13.844]]}, "structure_after_r2SCAN": {"cell_angstrom": [10.5, 10.5, 29.0], "elements": "O O O Si O O O Si Si Si O O O O Si O O O O O O O O O O Si Si O O O Si Si O Si O O Si O O O Si Si Si O Si O O Si O O O O O O O O Si O Si O O Si Si O Si O Si Si O Si O O O Hf O O Hf O O Hf O O O Hf O O Hf Hf Hf O O Hf Hf O O O Hf Hf O O O O O O O Hf O Hf Hf Hf O O O O O O O Hf O O Hf O O Hf O Hf O O O Hf Hf O Hf O O O O O O O O Hf Hf O Lu O Lu Dy O O Dy O Dy O O O Lu O Lu O O O O Dy", "tags": "10011101101011011000001010011010111000100000101001110010001011000011011122122111111212222111221121222212211112121222111122112111111121211222212111111111111111111111", "positions_angstrom": [[8.733, 10.18, 11.616], [8.244, 7.063, 5.005], [1.873, 1.411, 6.824], [3.519, 5.352, 10.912], [6.842, 8.244, 17.925], [2.56, 6.194, 9.928], [1.326, 9.439, 7.093], [6.802, 5.562, 10.895], [9.942, 2.788, 9.45], [7.905, 9.722, 8.3], [5.516, 5.391, 13.719], [9.821, 8.393, 6.283], [7.358, 6.635, 11.963], [2.61, 4.986, 18.494], [4.308, 3.884, 6.213], [1.003, 10.072, 11.548], [6.042, 2.872, 9.448], [9.495, 9.501, 8.63], [7.973, 9.884, 5.09], [5.726, 4.216, 5.49], [7.394, 2.097, 5.357], [3.8, 10.243, 7.318], [10.272, 0.673, 13.598], [7.485, 3.846, 7.406], [7.319, 5.694, 9.339], [7.238, 3.66, 5.794], [0.405, 1.994, 6.573], [8.553, 2.146, 10.064], [7.111, 4.031, 11.412], [1.698, 5.361, 7.56], [4.77, 7.679, 15.589], [2.68, 9.256, 7.941], [3.706, 3.836, 10.306], [2.558, 9.944, 11.048], [6.623, 1.294, 11.481], [7.784, 0.582, 7.419], [1.443, 4.853, 6.03], [3.001, 4.612, 5.519], [1.304, 3.04, 13.879], [8.394, 4.509, 5.015], [8.338, 4.94, 8.264], [3.43, 1.327, 7.214], [1.965, 6.646, 8.499], [0.536, 7.417, 8.556], [7.182, 10.227, 11.233], [4.382, 4.26, 7.817], [9.499, 4.338, 9.204], [0.031, 8.687, 7.686], [7.431, 8.528, 7.262], [2.446, 9.621, 9.478], [3.316, 0.853, 11.276], [6.15, 9.412, 12.164], [0.649, 3.451, 5.937], [0.347, 5.81, 5.226], [7.045, 9.813, 9.658], [4.195, 2.248, 6.126], [9.213, 5.822, 5.541], [9.158, 5.789, 7.168], [7.119, 2.603, 10.619], [9.852, 1.128, 5.693], [6.146, 7.916, 14.67], [10.117, 10.074, 12.46], [8.248, 0.815, 5.866], [3.086, 7.684, 7.88], [8.273, 8.459, 5.846], [10.147, 2.132, 7.969], [4.757, 4.017, 14.079], [4.544, 3.235, 9.053], [3.798, 1.894, 8.686], [10.302, 8.792, 16.17], [3.292, 8.719, 11.885], [5.104, 5.934, 10.93], [9.445, 1.126, 21.606], [5.522, 9.963, 22.306], [9.881, 4.486, 18.744], [4.248, 2.82, 23.504], [5.721, 6.284, 21.994], [2.761, 10.595, 13.832], [9.685, 8.081, 21.098], [1.593, 4.771, 14.705], [3.304, 1.359, 16.394], [0.445, 2.364, 19.901], [5.776, 0.566, 14.987], [3.141, 7.846, 23.25], [2.758, 9.1, 18.469], [1.353, 4.496, 21.811], [5.615, 2.75, 21.964], [8.075, 1.084, 23.142], [0.684, 6.493, 21.794], [6.002, 2.833, 19.873], [1.369, 6.871, 19.962], [9.932, 0.973, 18.78], [2.901, 4.499, 23.113], [3.702, 9.801, 23.699], [9.163, 3.99, 21.287], [7.46, 6.936, 20.934], [0.283, 2.695, 22.07], [2.851, 0.744, 18.217], [6.321, 8.232, 22.795], [7.17, 6.071, 23.491], [4.108, 4.404, 21.468], [6.636, 4.469, 21.587], [4.362, 2.807, 13.068], [9.035, 9.605, 23.104], [1.447, 8.441, 22.341], [7.942, 4.014, 19.643], [8.457, 10.196, 19.581], [7.978, 8.246, 19.496], [4.275, 4.326, 19.255], [8.296, 7.705, 22.665], [9.403, 7.234, 18.592], [9.444, 2.754, 23.623], [5.006, 6.398, 16.574], [1.77, 2.829, 23.676], [1.872, 6.255, 23.555], [1.425, 0.838, 22.135], [4.801, 0.716, 18.421], [9.532, 5.749, 17.201], [9.991, 9.736, 17.454], [5.137, 6.109, 19.648], [10.533, 9.934, 21.542], [4.175, 7.874, 21.592], [2.95, 2.54, 19.076], [6.626, 0.844, 19.353], [6.459, 0.141, 23.881], [5.309, 1.773, 16.493], [0.709, 10.09, 19.667], [6.991, 0.877, 17.31], [8.917, 8.449, 15.414], [6.373, 5.01, 16.311], [1.223, 3.59, 18.379], [1.018, 9.462, 15.386], [8.207, 4.397, 22.989], [0.501, 7.4, 16.789], [6.738, 1.022, 21.577], [6.012, 9.452, 20.171], [8.326, 2.203, 19.048], [6.969, 2.836, 23.472], [9.6, 6.13, 23.001], [4.125, 1.024, 21.628], [4.326, 6.112, 23.513], [0.949, 8.226, 18.703], [3.001, 1.22, 23.274], [0.639, 4.517, 16.48], [5.256, 7.426, 12.743], [10.187, 8.534, 12.984], [1.376, 1.108, 14.999], [4.731, 0.596, 13.066], [0.675, 2.684, 10.434], [2.804, 5.075, 12.304], [2.247, 2.726, 11.884], [3.63, 7.525, 14.443], [6.971, 9.498, 16.093], [3.495, 4.405, 15.045], [7.592, 5.103, 17.969], [0.869, 1.658, 17.411], [1.887, 8.522, 13.636], [4.729, 8.918, 16.602], [4.786, 8.121, 18.78], [5.891, 3.344, 15.15], [5.309, 3.711, 17.539], [0.53, 6.296, 14.034], [8.273, 5.634, 15.576], [8.938, 6.912, 13.738]]}, "notes_on_the_results": {"known_limit": "Where our DFT code holds a lanthanide's 4f shell in the core, it uses pslibrary's PAW files with an added f projector. That projector was set by agreement with VASP, so a repeat in VASP isn't wholly independent. "}, "run_times": ["melt and quench of 2 cells with the learned potential PET-MAD, 64 runs (164 atoms): 3,044 to 5,144 s each on 4 vCPUs (AMD EPYC).", "r²SCAN relaxation in our DFT code, 128 runs (164 atoms): 127 to 1,263 s each on 16 vCPUs (AMD EPYC, Intel Xeon).", "HSE06 single point in our DFT code, 4 runs (164 atoms): 567 to 900 s each on 16 vCPUs (AMD EPYC)."]}